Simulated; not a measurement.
{"film": "amorphous InGaZnO₄ of low density (4.75 g/cm³)", "defect": "one added H", "method": "Plane-wave PAW DFT in VASP 6.6.1, with the potentials In_d, Ga_d_GW, Zn, O and H, at 450 eV, in a periodic amorphous cell of about 72 metal atoms, made self-consistent at the one k-point (¼, ¼, ¼). Each run begins with a rough one in PBEsol, which in a charged cell gives a BRMIX warning, as it starts from neutral atoms. Every run is a single point at a structure that r²SCAN relaxed in our DFT code, in a cell that a learned potential had quenched. A defect's structure is a minimum from a search about one site. It needn't be the lowest there, nor its charge the stable one. The cell has one defect for about 100 O, and a uniform background cancels any charge. Its O are matched to the perfect film's by the least movement, which also names any vacant site, and a distance from the defect is from the nearest of that site and its H. r²SCAN and LAK are meta-GGAs, and HSE06 is a screened hybrid. A shift is a core electron's binding energy, as XPS sees it, less its element's mean in the perfect cell. An initial-state shift has no hole, and is that of the depth of r²SCAN's 1s level, for the metals too. A shift with the hole comes from the cost in total energy of taking an electron from one atom's O 1s, In 3d, Ga 2p or Zn 2p shell and out of the cell, while the valence electrons relax, without spin, and the atoms and the other core electrons are held. That cost less the 1s level's depth is set against its mean over eight O, or two atoms of that metal, drawn at random from the perfect cell, and the difference is added to the initial-state shift. A defect's cell is aligned with the perfect one on the levels of the half of the atoms that lie furthest from the defect. The atoms described are any hydroxyl's O, the nearest metal to any H on metal and, where electrons are trapped, the nearby metal or pair of metals whose spheres gain most s electrons in r²SCAN. Beside an H, those must also match the metals that hold the electrons in our DFT code. If that leaves no O or no metal, the most changed one is added, which is that within 4 Å whose 1s level the defect moves most, up or down. In, Ga and Zn count as bonded to O within 2.65, 2.35 and 2.5 Å, and to H within 2.45, 2.2 and 2.25, and H to O within 1.3.", "film's_making": "The film is modelled by 8 cubic, periodic and stoichiometric cells of 168 atoms, with no surface and no hydrogen of their own. A learned potential cooled each from a melt, at 10 K/ps from 1,900 to 700 K, in a swollen box that it then released, which left it less dense, with wider voids. r²SCAN relaxed the cells to zero pressure, though a cube keeps a shear stress of about 1 GPa, and aged them: it put a vacancy (neutral, and +2) or a proton at each O, or a hydride beside each metal atom, relaxed, undid that and relaxed again, and kept any form that was over 0.04 eV lower with no O–O or metal–metal bond. A wider search can still find lower ones. A sputtered or ALD film isn't made so, and its structure may differ.", "known_errors": "An initial-state shift can have the wrong sign beside a defect: in our first 450 or so defects, r²SCAN's hole added 0.4 to 1.0 eV at a hydroxyl, and took 0.3 to 1.0 eV from a metal with trapped electrons, 0.2 ± 0.1 from a hydride's metal and 0.1 ± 0.2 from an O beside a vacancy. Beside a charged defect that was alone, with no free carriers, the shifts would be roughly 0.2 eV higher for each positive charge and lower for each negative one, which can be 100% of them, and that isn't added. The few drawn atoms leave the zero of the shifts with a hole unsure by about 0.04 eV, or 8% of a shift of 0.5 eV. In five defects' cells, a cutoff of 600 eV or four k-points moved r²SCAN's shifts by at most 0.01 eV, or 2% of their mean size. Between gases, such shifts were within about 5% of those of PySCF with all electrons, though each metal had only two or three gases. No larger cell was tried, and no second code has repeated a film.", "lab_check": "Against hydroxyls' measured O 1s shifts in eight crystalline hydroxides and oxyhydroxides, r²SCAN's were 14% (0.16 eV) off on average, mostly too small, which passes our bar of 25%. LAK's and HSE06's were 12% off. In amorphous InGaZnO₄, ZnGa₂O₄ and ZnAl₂O₄, seven separations of O 1s from a metal's line, less the same in that metal's own oxide, were 92% (0.23 eV) off in r²SCAN, which misses that bar, though the sources themselves scatter by 0.1 to 0.3 eV. The shifts of metal–metal bonds in GaSe and InSe had the right sign and were 33% too small, but are too few for a test. No shift at a vacancy or a hydride was checked.", "series": "XPS shifts: added H atoms in amorphous InGaZnO₄ of low density (4.75 g/cm³)", "cell": {"name": "cell 8, site 152", "atoms_with_no_defect": "In24 Ga24 Zn24 O96", "side_Å": 13.98, "film's_density_g/cm³": 4.75}, "charge": "−1", "hydrogen_is": "a hydroxyl", "atoms_within_4_Å_of_the_defect_or_described_below,_by_their_numbers_in_this_cell,_xyz_in_Å": "H 168: 0.00 0.00 0.00; O 97: 0.26 0.84 0.39; Zn 52: -1.34 1.93 0.68; In 11: 1.09 2.21 -1.14; O 163: -1.11 -0.89 2.49; Ga 44: 0.67 -1.27 2.64; O 152: -1.10 2.51 -1.29; O 140: 2.31 -0.82 1.89; O 159: 2.98 1.37 -0.80; Zn 56: 3.30 0.32 0.72; O 82: -1.16 2.50 2.61; O 164: 0.94 -3.08 2.07; O 156: -3.95 0.13 0.42; In 10: -4.21 0.10 2.61; Zn 65: -1.84 0.83 3.49", "about_this_form": ["Its H is bonded as at charge +1, and metals nearby trap the two further electrons. Except in Ga-rich films with no In, such forms nearly always lie over their site's form at +1 in HSE06, even with the Fermi level at the conduction edge.", "The film doesn't go back once this defect is undone, so its changes include a lasting rearrangement."], "atoms": [{"line": "O 1s of atom 97", "is": "a hydroxyl's O", "neighbours_(and_how_many_O_each_metal_has)": "Zn at 1.96 Å (4 O), In at 2.22 Å (5 O); H at 0.963 Å", "from_the_defect_Å": 0.96, "in_the_perfect_film": "Zn at 1.84 Å (3 O), Ga at 1.86 Å (4 O), Zn at 2.00 Å (4 O)", "moved_from_there_Å": 2.91, "initial-state_shift_in_r²SCAN_eV": 0.52, "of_which_the_change_from_the_perfect_film_eV": 0.63, "shift_with_the_hole_eV": {"r²SCAN": 1.41, "LAK": 1.5, "HSE06": 1.43}}, {"line": "In 3d of atom 10", "is": "a metal with a share of the trapped electrons", "neighbours": "O at 2.10, 2.14 and 2.21 Å; nearest metal Zn at 2.63 Å", "from_the_defect_Å": 4.96, "in_the_perfect_film": "O at 2.01, 2.05, 2.07 and 2.10 Å; nearest metal Ga at 3.15 Å", "moved_from_there_Å": 0.53, "s_electrons_gained_in_r²SCAN": 0.16, "initial-state_shift_in_r²SCAN_eV": -0.01, "of_which_the_change_from_the_perfect_film_eV": 0.37, "shift_with_the_hole_eV": {"r²SCAN": -0.56, "LAK": -0.53, "HSE06": -0.63}}, {"line": "Zn 2p of atom 65", "is": "a metal with a share of the trapped electrons", "neighbours": "O at 1.91, 2.00 and 2.12 Å; nearest metal In at 2.63 Å", "from_the_defect_Å": 4.03, "in_the_perfect_film": "O at 1.89, 1.89, 2.00 and 2.10 Å; nearest metal Zn at 3.02 Å", "moved_from_there_Å": 0.41, "s_electrons_gained_in_r²SCAN": 0.05, "initial-state_shift_in_r²SCAN_eV": 0.48, "of_which_the_change_from_the_perfect_film_eV": 1.21, "shift_with_the_hole_eV": {"r²SCAN": -0.07, "LAK": -0.11, "HSE06": -0.14}}], "other_atoms_within_4_Å": {"columns": "the atom (and its neighbours), its distance from the defect in Å, its initial-state shift in r²SCAN, and the change in that from the perfect film, in eV", "rows": ["Zn 52 (4 O, was 3 O) 2.45 0.29 -0.24", "In 11 (5 O, was 4 O) 2.72 -0.22 -0.57", "O 163 (Ga2Zn) 2.87 0.42 0.00", "Ga 44 (4 O) 3.00 0.44 0.07", "O 152 (In2GaZn, was In2Zn) 3.03 -0.41 -0.44", "O 140 (InGaZn) 3.09 0.14 -0.12", "O 159 (InZn2) 3.38 -0.29 -0.45", "Zn 56 (3 O) 3.40 0.38 -0.19", "O 82 (GaZn3, was InZn2) 3.80 0.05 0.99", "O 164 (In2Ga) 3.83 0.45 0.01", "O 156 (In2Ga) 3.97 -0.15 -0.17"]}, "initial-state_shifts_in_r²SCAN_of_the_cell's_95_O_other_than_a_hydroxyl's": {"mean_change_from_the_perfect_film_of_the_7_within_4_Å_eV": -0.03, "greatest_eV": {"here": 0.7, "at_the_same_sites_in_the_perfect_film": 0.72}, "number_over_+0.8_eV": {"here": 0, "at_the_same_sites_in_the_perfect_film": 0}}, "rough_addition_to_the_shifts_beside_the_defect_if_it_were_alone,_with_no_background_or_free_carriers,_as_a_point_charge_in_the_film's_calculated_static_permittivity_eV": -0.3, "mean_seconds_for_one_hole_on_16_vCPUs,_with_the_last_two_starting_from_r²SCAN's_orbitals": {"the start in PBEsol": 426, "r²SCAN": 835, "LAK": 985, "HSE06": 3557}, "run_times": ["r²SCAN ground state, with core levels and field gradients, in VASP, 2 runs (168 to 169 atoms): 806 to 868 s each on 16 vCPUs (AMD EPYC).", "single points with a core hole in r²SCAN, then LAK, then HSE06, in VASP, 3 runs (169 atoms): 4,868 to 7,252 s each on 16 vCPUs (AMD EPYC, Intel Xeon).", "LAK ground state, with core levels and field gradients, in VASP (169 atoms): 1,198 s on 16 vCPUs (AMD EPYC).", "HSE06 ground state, with core levels and field gradients, in VASP (169 atoms): 3,849 s on 16 vCPUs (Intel Xeon)."]}